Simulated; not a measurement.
{"formula": "MgPd5Cu2", "space_group": "I4/mmm", "property": "orbital make-up of the electronic states", "method": {"name": "r²SCAN, with Löwdin's projections of the states", "program": "our DFT code", "known_error": "In our tests on 61 crystals, our DFT code and VASP agreed within 0.05 eV on a centre and 1 point on a share nine times in ten, but another choice of orbitals often changes a share by 10 to 60% of itself, and typically moves a centre by 0.1 eV, or by 0.3 for an early metal's d and 0.7 for a metal's p."}, "notes": ["Our DFT code projects the states on free atoms' orbitals, made orthogonal by Löwdin's method, and our own script averages over energy, so counts and shares are approximate.", "A shell's centre is the mean energy of the middle 80% of its filled states, over all its element's atoms, and its marks are the means around their 10% and 90% points. Its count includes its share of the bonds, so a formally empty shell has one too.", "Energies are from the Fermi level, and states are counted down to −12 eV. A shell may have gaps between its marks, so its centre is a mean and needn't be a level. Weight in a distant band can pull a mark far out, and the centre too.", "Densities of states are of both spins, and are converged to about 5%, except beside narrow peaks and in dips. Those at the Fermi level are averaged over about 0.1 eV, so beside a steep edge they take in its tail.", "The rest of the states lies in shells that aren't named, such as most elements' outer s, or in no orbital, as between the atoms. Most metals' empty p shells aren't projected on, so their neighbours' counts and shares take in part of that weight."], "structure": {"cell": {"a": 5.603, "c": 7.236}, "sites": [["Mg", "2a", 0, 0, 0], ["Pd", "2b", 0, 0, 0.5], ["Pd", "8f", 0.25, 0.25, 0.25], ["Cu", "4c", 0, 0.5, 0]], "relaxed_in": "r²SCAN", "starting_structure": "a calculated one from the Alexandria database"}, "values": {"filled_shells": {"Pd 4d": {"electrons_per_atom": 9.4, "centre_eV": -2.68, "lower_mark_eV": -4.6, "upper_mark_eV": -0.8}, "Cu 3d": {"electrons_per_atom": 9.8, "centre_eV": -2.23, "lower_mark_eV": -3.8, "upper_mark_eV": -1.0}}, "states_at_the_fermi_level_per_eV_per_atom": 0.63, "mean_states_per_eV_per_atom_in_ranges_from_the_fermi_level": {"−1.5 to 0 eV": 1.4, "−0.3 to 0 eV": 0.65, "0 to 0.3 eV": 0.47, "0 to 1.5 eV": 0.3}, "shares_at_the_fermi_level_percent": {"Pd 4d": 73, "Cu 3d": 6, "the rest": 21}, "states_at_the_fermi_level_per_eV_per_atom_of_its_element": {"Pd 4d": 0.73, "Cu 3d": 0.15}}, "ground_state": {"method": "r²SCAN", "program": "our DFT code", "energy_above_hull_meV_per_atom": 35, "magnetic_order": "none"}, "notes_on_the_results": {"notes": ["Within 1.5 eV of the Fermi level the density of states, per eV and atom and averaged over about 0.1 eV, is highest (2.13) at the lower end of that range. Within 1.5 eV of the Fermi level it is lowest (0.20) at the upper end of that range."]}, "run_times": {"this_property": ["Our DFT code, r²SCAN single point with density of states (8 atoms, 9×9×9 k-mesh, 17×17×17 k-mesh for the density of states): 21 s on 16 vCPUs (AMD EPYC)."]}}